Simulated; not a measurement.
{"formula": "Sr3LaCo4O12", "space_group": "Pm", "property": "effective masses", "method": {"name": "r²SCAN+U without spin–orbit coupling or phonons, as the bare bands' conductivity masses, averaged over each edge's carriers at 300 K", "program": "The DFT code and BoltzTraP2 26.3.1"}, "notes": ["A carrier's mass is the harmonic mean over directions.", "The distance to the next band is the least at one k-point, among the states within 0.1 eV of the edge.", "The moments are held in their order, which a real crystal may have lost at 300 K. Another order, even of nearly the same energy, can halve or double a heavy mass.", "Values are capped at 50 mₑ. A heavier mass is only rough, and the interpolation's noise can make it far too light.", "These masses can depend strongly on the U, and with the same U two codes differed by a quarter in one of our tests. Real carriers in such a crystal may hop as small polarons, which are left out.", "The remaining notes are on the crystal's structure and ground state.", "In our tests on oxides, the gap in r²SCAN with a U missed measured ones by 0.5 eV on average, and was about as often too wide as too narrow.", "r²SCAN+U can choose the wrong magnetic order, or give one to a crystal that really has none."], "caution": "Some of these results are doubtful; see the notes after them.", "values": {"electron_mass_mₑ": 33, "electron_masses_by_direction_mₑ": {"along a": 12, "along c": "over 50", "along b": "over 50"}, "electron_density_of_states_mass_mₑ": 13, "effective_density_of_conduction_states_at_300_K_per_cm3": 1.2e+21, "distance_to_the_next_conduction_band_of_its_spin_eV": 0.03, "hole_mass_mₑ": 5.2, "hole_masses_by_direction_mₑ": {"along a": 3.0, "along b": 4.3, "along c": "over 50"}, "hole_density_of_states_mass_mₑ": 4.8, "effective_density_of_valence_states_at_300_K_per_cm3": 2.7e+20, "distance_to_the_next_valence_band_of_its_spin_eV": 0.06}, "structure": {"cell": {"a": 4.845, "b": 5.393, "c": 9.211, "beta": 89.98}, "sites": [["Sr", "1a", 0, 0, 0], ["Sr", "1a", 0.4898, 0, 0.6579], ["Sr", "1b", 0.5016, 0.5, 0.1615], ["La", "1b", -0.0071, 0.5, 0.4832], ["Co", "1a", 0.3465, 0, 0.3293], ["Co", "1a", 0.8449, 0, 0.3284], ["Co", "1b", 0.1407, 0.5, 0.8234], ["Co", "1b", 0.6408, 0.5, 0.8226], ["O", "1a", 0.0922, 0, 0.487], ["O", "1a", 0.6024, 0, 0.1715], ["O", "1b", 0.373, 0.5, 0.6664], ["O", "1b", 0.8982, 0.5, 0.9757], ["O", "2c", 0.0938, 0.2357, 0.253], ["O", "2c", 0.3942, 0.2727, 0.9003], ["O", "2c", 0.605, 0.2364, 0.4087], ["O", "2c", 0.8834, 0.2739, 0.743]], "relaxed_in": "r²SCAN+U (U = 2.3 eV on Co)", "starting_structure": "a guess, made by putting other elements into another crystal's structure, and relaxing or resizing it with learned potentials"}, "ground_state": {"method": "r²SCAN+U", "program": "dft", "energy_above_hull_meV_per_atom": 14, "magnetic_order": "antiferromagnetic", "kind_of_order_is_decided_in_this_method": false}, "notes_on_the_results": {"notes": ["Electrons: 12.2 mₑ along a, 170 along c and 430 along b, with a harmonic mean of 33.2. Their density-of-states mass, with all bands and valleys, is 13.5 mₑ. At the edge's own wavevector, the next band of its spin lies 0.05 eV higher. Among the states within 0.1 eV of the edge, that vertical distance falls to about 0.03 eV.", "Holes: 2.99 mₑ along a, 4.35 along b and 54 along c, with a harmonic mean of 5.15. Their density-of-states mass, with all bands and valleys, is 4.82 mₑ. At the edge's own wavevector, the next band of its spin lies 0.15 eV lower. Among the states within 0.1 eV of the edge, that vertical distance falls to about 0.06 eV.", "The gap of these bands, 0.92 eV, is well under HSE06's, 2.14, but HSE06 can overstate the gaps of such compounds, so either may be the nearer.", "The magnetic cell is twice as large as the crystal's primitive cell. That folds the bands, so the next band can be the same one, brought from another wavevector.", "The remaining notes are on the crystal's structure and ground state.", "The magnetic order is undecided, since the lowest states are too close to rank with confidence.", "The gap depends on the order: in r²SCAN+U and on the same k-points, another state, with a net moment of 1.0 μB per formula unit, has a gap that is 0.11 eV narrower."], "on_the_method": {"known_error": "We have no test on magnets or on bands as narrow as its electrons' and holes', whose masses depend strongly on the functional and the U, and whose real carriers often hop as small polarons."}}, "run_times": {"this_property": ["r²SCAN+U single point with band energies, 6 runs (40 atoms, 84 k-points, spin-polarised): from 5.4 min to 9.8 min (both of those: bands at 160 k-points) on 16 vCPUs, summing to 42 min.", "BoltzTraP2, band interpolation and Boltzmann transport (40 atoms, 16 bands, 265 irreducible k-points): 4 s on 4 vCPUs (AMD EPYC).", "Together these used 11 vCPU-hours."]}}